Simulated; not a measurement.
{"formula": "K3GdAs2S8", "space_group": "C2/c", "property": "lattice thermal conductivity", "of": {"temperature_K": 300}, "method": {"name": "the phonons' Boltzmann equation with three-phonon, four-phonon and isotope scattering but none by spins, and wave-like tunnelling between branches, on forces from r²SCAN+rVV10", "program": "The DFT code, phono3py 4.13 and FourPhonon 1.3, with our own scripts for the force constants", "known_error": "In our tests near 300 K, some in PBEsol, crystals that were too anharmonic for this method or had imaginary modes came out at 0.3 to 4 times the measured value."}, "notes": ["The forces are those of the ferromagnetic state that was calculated, at 0 K. Heat that the spins carry is left out, and so is their scattering of phonons. That scattering would lower the lattice's part, above all where the spins are disordered. In our test at 300 K, MnF₂, MnO and MnTe, and NiO and Fe₂O₃ with a U, came out at 0.7 to 1.4 times their measured conductivities, but Cr₂O₃ at 3.4 times.", "An element's sites are numbered in the order in which the structure lists them.", "Wavevectors q are in the reciprocal axes of the conventional cell. After ≡ comes the shortest equivalent one.", "The remaining notes are on the crystal's structure and ground state.", "The gap in r²SCAN+rVV10 is typically 20 to 30% too narrow, by our tests.", "r²SCAN+rVV10 can choose the wrong magnetic order, or give one to a crystal that really has none."], "caution": "Some of these results are doubtful; see the notes after them.", "structure": {"cell": {"a": 10.342, "b": 18.553, "c": 8.749, "beta": 116.55}, "sites": [["K", "4a", 0, 0, 0], ["K", "4e", 0, 0.2359, 0.25], ["K", "4e", 0, 0.4947, 0.25], ["Gd", "4e", 0, 0.7435, 0.25], ["As", "8f", 0.2192, 0.3782, 0.1032], ["S", "8f", 0.0122, 0.3568, 0.5186], ["S", "8f", 0.1817, 0.1758, 0.65], ["S", "8f", 0.2002, 0.172, 0.0627], ["S", "8f", 0.246, 0.0084, 0.8728]], "relaxed_in": "r²SCAN+rVV10", "starting_structure": "a measured one from the Crystallography Open Database"}, "values": {"conductivity_W_per_m_K": null}, "ground_state": {"method": "r²SCAN+rVV10", "program": "dft", "energy_above_hull_meV_per_atom": 0, "magnetic_order": "ferromagnetic", "kind_of_order_is_decided_in_this_method": false}, "notes_on_the_results": {"notes": ["The conductivity isn't settled, since at 300 K the calculated widths of its phonons are on average 14.3% of their frequencies, and we trust this perturbation theory only up to 8%. Without four-phonon scattering, whose calculated rates are unsure once they are so high, the mean width would be 8.5%. The fitted force constants give no imaginary phonon.", "The solution itself came to 0.34 W/(m K), as a mean over directions. That and the figures below may be far off, and count as no values. In our tests, crystals that were too anharmonic mostly came out at 0.4 to 0.9 times their measured conductivities, but CuI at 4 times. The force constants were fitted to the forces in 70 randomly displaced supercells, with Born charges found by perturbation theory with PBEsol, on the crystal as relaxed in that.", "By direction, the solution came to 0.38 W/(m K) along a, 0.27 along b and 0.30 along c, and its principal values are 0.27, 0.28 and 0.48. The lowest lies along b.", "The heat capacity is 1.41 MJ/(m³ K). In displacements as large as classical thermal motion's, the cubic forces are 19% of the harmonic ones. The strongest bonds set that figure, which says little of a loosely held atom. Over all the modes, most of which carry little heat, the phonons' widths are on average 14.3% of their frequencies, and would be 8.5% without four-phonon scattering. Four-phonon collisions make 30% of the scattering of those that carry the heat.", "Half of the heat is carried by phonons below 67 cm⁻¹, and nine tenths below 412, in a spectrum that reaches 467 and whose widest gap runs from 267 to 383. Half is carried by free paths of over 0.70 nm, in modes that hold 4.3% of the heat capacity. Half is carried by phonons that are faster than 1.1 km/s, and half by those that live longer than 0.73 ps. These medians follow whichever modes still carry the heat, so more scattering can raise them.", "By frequency, in steps of 50 cm⁻¹ from zero, the shares of the heat are 43, 20, 14, 5, 4, 2, 0, 0 and 7%, with 5% above 450. By branch, counted from the lowest at each wavevector, the first 6 carry 9, 13, 5, 8, 2 and 2%, and the other 78 together 60%.", "These are the 8 modes with the largest shares of the heat on this mesh of 210 wavevectors, each with its number of equivalent wavevectors, its frequency, speed and lifetime, and their joint share: branch 2 at q = (0, 0, 1/7), ×2, 12 cm⁻¹, 2.0 km/s, 9.6 ps, 3.5%; branch 1 at q = (1/5, 0, −1/7), ×2, 12 cm⁻¹, 1.7 km/s, 10.0 ps, 3.0%; branch 4 at q = (0, 1/3, 1/7), ×4, 26 cm⁻¹, 2.9 km/s, 1.6 ps, 2.1%; branch 2 at q = (1/5, 0, 0), ×2, 16 cm⁻¹, 2.2 km/s, 3.7 ps, 1.9%; branch 1 at q = (0, 1/3, 1/7), ×4, 15 cm⁻¹, 1.6 km/s, 4.6 ps, 1.8%; branch 4 at q = (1/5, 1/3, −1/7), ×4, 27 cm⁻¹, 2.2 km/s, 2.1 ps, 1.7%; branch 2 at q = (1/5, 1/3, −1/7), ×4, 17 cm⁻¹, 1.6 km/s, 3.3 ps, 1.5%; branch 1 at q = (1/5, 0, 0), ×2, 13 cm⁻¹, 1.8 km/s, 4.4 ps, 1.4%. The modes nearest Γ also stand for the longer waves that the mesh misses, so their shares, and those of the lowest frequencies, depend on the mesh. The four-phonon rates are sampled at random, so the lifetime and share of a mode that is scattered mostly that way can be far off.", "It would be 24% higher without four-phonon scattering, 1% higher with one isotope of each element, and the same by relaxation times, which treat every collision as resisting the flow. Tunnelling between modes gives 71% of it, or 0.24 W/(m K), which is left out of the shares of the heat above. Our own correction for the longest sound waves, which phono3py's mesh samples poorly, gives 3% of the conductivity. In grains of 100 nm, whose walls scatter every phonon, it is 0.34 W/(m K), or 100% as much. That includes 0.24 W/(m K) of tunnelling, which was calculated again with the walls' scattering added to the modes' widths. Of the heat in those grains, tunnelling aside, half is carried below 70 cm⁻¹ and nine tenths below 412, and the lowest three branches carry 25%. With tunnelling, the conductivity within such a grain is 0.38 W/(m K) along a, 0.27 along b and 0.30 along c. Tunnelling isn't calculated again for the mean values without four-phonon scattering and with one isotope of each element, but is held at 0.24 W/(m K).", "By the fitted force constants, the lowest optical mode at Γ is 22 cm⁻¹, moving the atoms mostly along b, with 99% of its kinetic energy on K (99% on K1); and the lowest mode of the waves that double the cell, at the zone-boundary point q = (1, 0, 0) ≡ (0, 1, 0), is 17 cm⁻¹, with 47% of its kinetic energy on S (21% on S2 and 15% on S3), 22% on Gd, 19% on As and 12% on K (12% on K2). Under 40 cm⁻¹ the fit can be off by tens of cm⁻¹, and can hide a weak instability. A mode can be low because its atoms are heavy, so these shares needn't show which atom is held most loosely.", "At 300 K its phonons are strongly damped. Heat then also shifts their frequencies, which is left out, and can change the value by a third or more.", "A separate calculation of its harmonic spectrum, by frozen waves, found no imaginary mode at its own wavevectors.", "The remaining notes are on the crystal's structure and ground state.", "The magnetic order is undecided, since the lowest states are too close to rank with confidence."]}, "run_times": {"this_property": ["Drawing of randomly displaced supercells: 3 s on 4 vCPUs (AMD EPYC).", "r²SCAN+rVV10 single point, 74 runs (spin-polarised): from 25 s (84 atoms, 4 k-points) to 4.1 min (140 atoms, 2×2×2 k-mesh) on 16 vCPUs (AMD EPYC), summing to 85 min.", "PBEsol single point (28 atoms, 16 k-points, spin-polarised): 31 s on 4 vCPUs (AMD EPYC).", "PBEsol single point (28 atoms, 48 k-points, spin-polarised): 23 s on 16 vCPUs (AMD EPYC).", "PBEsol relaxation (28 atoms, 16 k-points, spin-polarised, 7 steps): 29 s on 16 vCPUs (AMD EPYC).", "PBEsol single point with band energies, 2 runs (28 atoms, 48 k-points, spin-polarised): 32 s (bands at 10 k-points) and 59 s (bands at 44 k-points) on 16 vCPUs (AMD EPYC).", "PBEsol DFPT permittivity and Born charges with their ground state (28 atoms, 3×3×3 k-mesh, further k-points of its own for the field's response, spin-polarised): 2.8 min on 16 vCPUs (AMD EPYC).", "phono3py and FourPhonon, phonon Boltzmann transport with three-phonon scattering and randomly sampled four-phonon processes, after a fit of force constants to given forces (28 atoms, 210 three-phonon q-points): 7.5 min on 16 vCPUs (Intel Xeon).", "Together these used 26 vCPU-hours."]}}